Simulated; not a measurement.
{"formula": "LaHg2", "space_group": "P6/mmm", "property": "electron–phonon coupling and superconductivity", "method": {"name": "An attempt at harmonic phonons and their coupling to the electrons by linear response in r²SCAN, without spin–orbit coupling", "program": "dft", "known_error": "In our tests, several metals that have been made had an imaginary phonon in PBEsol, and of the 48 that didn't, three had one in r²SCAN."}, "notes": ["The run wasn't on the structure given, but on the one to which it relaxes again in r²SCAN without moments.", "The remaining notes are on the crystal's structure and ground state.", "A measured crystal that otherwise matches it is reported with a distortion to a lower symmetry, which the calculated one lacks."], "caution": "The crystal's structure or ground state is in some doubt; see the notes after the results.", "structure": {"cell": {"a": 5.021, "c": 3.645}, "sites": [["La", "1a", 0, 0, 0], ["Hg", "2d", "1/3", "2/3", 0.5]], "relaxed_in": "r²SCAN", "starting_structure": "a measured one from the Crystallography Open Database"}, "values": {"electron_phonon_coupling_lambda": null, "superconducting_temperature_K": null}, "ground_state": {"method": "r²SCAN", "program": "dft", "energy_above_hull_meV_per_atom": 0, "magnetic_order": "ferromagnetic"}, "notes_on_the_results": {"notes": ["No value is given. The ground state has moments, which a run in PBEsol didn't keep, and this calculation is of the crystal without them.", "In r²SCAN it has an imaginary harmonic phonon, of 2.9i meV at q = (0, 0, 0.33) in the reciprocal axes of the cell that is given. The crystal may distort, or be held by its atoms' own motion, or the functional may be wrong. A mode this small can also come from too few k-points. In that phonon, Hg has 100% of the atoms' mean square displacement. That displacement is 100% along c. Of the mean square motion between Hg and its nearest neighbours (Hg), nearly all is across the bonds. There were 3 runs, in which the phonons' mesh, the k-points and the Fermi surface's mesh stood for supercells of the following widths. At 15, 29 and 88 Å, some phonons came out imaginary between the calculated wavevectors. At 18, 37 and 110 Å, the same happened. At 22, 44 and 132 Å, a calculated phonon was imaginary, at 2.9i meV.", "The remaining notes are on the crystal's structure and ground state.", "The crystal's relaxation began in space group P-3m1 with 3 atoms in the primitive cell, and ended within 0.03 Å of the higher symmetry of space group P6/mmm.", "DFT often gives a metal weak moments that the real one lacks, so this one's may not be real."]}, "run_times": {"this_property": ["r²SCAN single point (3 atoms, 175 k-points): 3 s on 4 vCPUs (AMD EPYC 9R45).", "r²SCAN relaxation, 2 runs (3 atoms): 5 s (640 k-points, 5 steps) and 10 s (3,042 k-points, 3 steps) on 4 vCPUs.", "r²SCAN DFPT electron–phonon coupling with its ground state, Boltzmann resistivity and Eliashberg equations, completed despite an imaginary phonon (3 atoms, 288 k-points, 36-point q-mesh, 7,776-point fine k- and q-mesh): 3.7 min on 16 vCPUs (Intel Xeon).", "r²SCAN DFPT electron–phonon coupling with its ground state, Boltzmann resistivity and Eliashberg equations, completed despite an imaginary phonon (3 atoms, 640 k-points, 80-point q-mesh, 17,280-point fine k- and q-mesh): 3.3 min on 60 vCPUs (Intel Xeon).", "r²SCAN DFPT electron–phonon coupling with its ground state, Boltzmann resistivity and Eliashberg equations, stopped early after an imaginary phonon (3 atoms, 1,200 k-points, 150-point q-mesh): 2.3 min on 60 vCPUs (Intel Xeon).", "Together these used 6.5 vCPU-hours."]}}